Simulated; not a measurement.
{"formula": "CsAtCl6", "space_group": "R-3m", "property": "refractive index and optical absorption", "method": {"name": "r²SCAN with spin–orbit coupling, by independent particles, with the shift that would give HSE06's gap without the coupling, and without excitons, local fields or phonons", "program": "dft", "known_error": "In our tests it missed 15 measured gaps of compounds of Tl, Pb or Bi by 0.4 eV on average, mostly too low, and eight refractive indices were 4% too high."}, "notes": ["Each transition is smeared by 0.1 eV, which limits how well an onset is placed.", "The onsets rest on HSE06's gap, which is too narrow in such halides, and leave out excitons, which lower a real edge and so take back part of that error. In our tests on five, that gap lay from 1.5 eV under the measured edge of absorption to 0.3 above it.", "The remaining notes are on the crystal's structure and ground state.", "Nearly all the compounds of At from which the hull is built are copies of like elements' compounds, so a missing competing phase is likelier than usual.", "Spin–orbit coupling, left out unless a result names it, is strong in At. In our r²SCAN tests it raised four astatides' formation energies by 0.2 eV per At atom, lowered KAtF₄'s by as much, and narrowed the astatides' gaps by up to 0.9 eV.", "The gap of a halide in r²SCAN+rVV10 is typically 25 to 35% too narrow, by our tests.", "With spin–orbit coupling a gap in r²SCAN+rVV10 is usually too narrow, so it needn't be nearer the real one than the gap without."], "caution": "Some of these results are doubtful; see the notes after them.", "values": {"refractive_index_at_long_wavelengths": 2.2, "electronic_permittivity": 4.84, "refractive_index_at_589_nm": 2.77, "refractive_index_at_589_nm_by_polarisation": {"across c": 2.72, "along c": 2.88}, "birefringence_at_long_wavelengths": 0.095, "birefringence_at_589_nm": 0.159, "abbe_number": null, "onset_of_direct_absorption_at_1_per_μm_eV": 2.09, "onset_above_band_gap_eV": 0.0, "onset_of_direct_absorption_at_10_per_μm_eV": 2.31, "direct_absorption_at_589_nm_per_μm": 2.0, "efficiency_of_an_ideal_solar_cell_0.5_μm_thick_by_direct_absorption_percent": 20.6}, "structure": {"cell": {"a": 9.91, "c": 8.994}, "sites": [["Cs", "3a", 0, 0, 0], ["At", "3b", 0, 0, 0.5], ["Cl", "18h", 0.1194, 0.8806, 0.6679]], "relaxed_in": "r²SCAN+rVV10", "starting_structure": "a guess, made by putting other elements into another crystal's structure, with its cell estimated from like compounds, by learned potentials and a fit to DFT's volumes"}, "ground_state": {"method": "r²SCAN+rVV10", "program": "dft", "energy_above_hull_meV_per_atom": 0, "magnetic_order": "none"}, "notes_on_the_results": {"notes": ["Every transition is moved up by 0.46 eV, which without the coupling would make the least direct gap 3.50 eV, as in HSE06. The coupling narrows r²SCAN's least direct gap by 1.41 eV, to 1.63 eV, which the shift makes 2.09 eV. The band gap is taken as 2.09 eV too, since the change in r²SCAN's would leave the one in HSE06 at 2.13 eV, above that direct gap.", "The absorption at 589 nm is rough: near that height above the edge, a sum on this k-mesh without the coupling is up to 100% off the converged absorption. The absorption that is given below without the coupling is the converged one.", "Up to 9 eV, the mean ε₂, smoothed by 0.1 eV, has peaks of 5.2 at 2.6 eV, 5.1 at 4.6 eV and 3.6 at 6.4 eV.", "Light of 589 nm lies above the direct gap, so the index there is the real part of a complex one, which we haven't tested and which can change fast with the wavelength. The mean index rises by 0.1718 from 656 to 486 nm, for an Abbe number of 10.4, which doesn't count, since the crystal absorbs at or near those wavelengths.", "Sunlight (AM1.5G) offers 12.6 mA/cm² above the band gap of 2.09 eV, of which a film 500 nm thick on a mirror, with no reflection at its front, absorbs 12.5. With only the radiative loss of a perfect absorber with that gap, a film's efficiency would be 20.6%.", "Without the coupling, by the same functional and shift, absorption would reach 1 per μm at 3.50 eV, which is 0.04 eV above its band gap of 3.46 eV; the index at 589 nm would be 2.25; the Abbe number would be 9.1; a film's efficiency would be 1.3%.", "HSE06's own gap with the coupling is 1.98 eV, where this spectrum takes 2.09."]}, "run_times": {"this_property": ["r²SCAN single point, 2 runs (8 atoms): 3 s (54 k-points) and 12 s (160 k-points) on 4 vCPUs.", "r²SCAN single point with band energies, 4 runs (8 atoms, 54 k-points): from 4 s (bands at 15 k-points) to 14 s (bands at 50 k-points) on 4 vCPUs, summing to 29 s.", "HSE06 single point with band energies (8 atoms, 54 k-points, bands at 4 k-points): 14 s on 16 vCPUs (AMD EPYC).", "r²SCAN+SOC single point with band energies (8 atoms, 54 k-points, with a search for the band edges over many further k-points): 48 s on 16 vCPUs (AMD EPYC).", "r²SCAN+SOC single point with independent-particle optics (8 atoms, 100 k-points, 6,400-point k-mesh for the optics, 90 empty bands): 14 min on 32 vCPUs (Intel Xeon).", "r²SCAN single point with independent-particle optics (8 atoms, 100 k-points, 6,400-point k-mesh for the optics, 45 empty bands): 83 s on 16 vCPUs (AMD EPYC).", "r²SCAN single point with independent-particle optics (8 atoms, 80 k-points, 45 empty bands, k·p interpolation between the k-points): 2.2 min on 4 vCPUs (AMD EPYC).", "Together these used 8.6 vCPU-hours."]}}